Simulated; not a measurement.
{"formula": "Ca2AlSi2", "space_group": "P4/mbm", "property": "Bader charges", "method": {"name": "r²SCAN, with Bader's analysis of the density", "program": "our DFT code", "known_error": "In our tests on over 100 crystals, our DFT code's and VASP's mean charges of an element differed by 0.01 e in the median, and by about 0.3 e at most, in perchlorates, where our DFT code's match a calculation with all the electrons."}, "notes": ["A Bader charge is not an oxidation state: in a salt it's usually smaller, and in an alloy it also counts how the atoms share the space.", "Our own script averages the atoms' charges, and gives any maximum of the density on a bond between two like atoms of a non-metal or metalloid to those atoms.", "Electrons between the atoms, as in an electride, count as an atom's unless the density has a maximum there."], "values": {"mean_charges_e": {"Ca": 1.31, "Al": 0.6, "Si": -1.61}, "mean_basin_volumes_Å3": {"Ca": 14.1, "Al": 19.9, "Si": 29.8}}, "structure": {"cell": {"a": 6.863, "c": 4.566}, "sites": [["Ca", "4g", 0.1757, 0.6757, 0], ["Al", "2b", 0, 0, 0.5], ["Si", "4h", 0.3772, 0.8772, 0.5]], "relaxed_in": "r²SCAN", "starting_structure": "a calculated one from the Alexandria database"}, "ground_state": {"method": "r²SCAN", "program": "our DFT code", "energy_above_hull_meV_per_atom": 55, "magnetic_order": "none"}, "run_times": {"this_property": ["Our DFT code, r²SCAN single point with Bader charges (10 atoms, 400 k-points): 10 s on 4 vCPUs (AMD EPYC)."]}}